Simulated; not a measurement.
{"formula": "Ti3AuC", "space_group": "Pm-3m", "property": "phonon-limited electrical resistivity", "method": {"name": "Harmonic phonons and their coupling to the electrons by linear response in r²SCAN, without spin–orbit coupling, and then the Boltzmann equation, whose result our own script scales to the converged plasma energy", "program": "dft", "known_error": "In our tests it gave 0.35 to 1.6 times the measured resistivities of 37 compounds, and typically 0.85 times."}, "notes": ["The mesh of phonons stands for a supercell 12 Å wide. The electrons' smearing of 0.4 eV, with which the phonons were calculated, can hide a weak charge-density wave. For the sums over the Fermi surface, the phonons and their coupling were interpolated onto a much denser mesh.", "The wire is a square one along an edge of the cubic cell, whose walls scatter every electron diffusely. Wires in other directions may differ: in our two tests on cubic metals, they gave up to 7% more in NiAl, and about twice as much in ReO₃.", "Spin–orbit coupling is left out, which may matter with Au.", "In our tests on 20 superconductors, λ in r²SCAN was typically 1.5 times the value inferred from experiment."], "caution": "Some of these results are doubtful; see the notes after them.", "structure": {"cell": {"a": 4.163}, "sites": [["Ti", "3c", 0, 0.5, 0.5], ["Au", "1a", 0, 0, 0], ["C", "1b", 0.5, 0.5, 0.5]], "relaxed_in": "r²SCAN", "starting_structure": "a calculated one from the Alexandria database"}, "values": {"resistivity_300K_microohm_cm": 28, "resistivity_rise_300K_percent_per_K": 0.41, "resistivity_77K_microohm_cm": 3.2, "resistivity_of_8nm_wire_along_best_of_three_axes_300K_microohm_cm": 39, "current_weighted_mean_free_path_300K_nm": 9.4, "drude_lifetime_300K_fs": 22, "electronic_thermal_conductivity_by_wiedemann_franz_300K_W_per_m_K": 26, "plasma_energy_eV": 2.8, "root_mean_square_fermi_speed_1e6_m_per_s": 0.35, "states_of_both_spins_at_fermi_level_per_eV_per_atom": 0.36, "electron_phonon_coupling_lambda": 0.2, "transport_electron_phonon_coupling": 0.24, "phonon_energy_below_which_half_of_the_transport_coupling_lies_meV": 26, "phonon_energy_below_which_half_of_the_resistivity_at_77K_lies_meV": 16}, "ground_state": {"method": "r²SCAN", "program": "dft", "energy_above_hull_meV_per_atom": 0, "magnetic_order": "none"}, "notes_on_the_results": {"notes": ["A separate calculation in PBEsol, with spin–orbit coupling, found an imaginary harmonic phonon, of 4.9i meV. So the crystal may distort, or its softest phonons may depend much on the method or the meshes, and these values may be well off.", "In μΩ cm, the resistivity is 1207 times the transport coupling, λ_tr, over the square of the plasma energy in eV, times 0.87 for how fully 300 K excites the phonons, and times 0.88 for the rest: the current favours the states that scatter least, and the bands change within kT of the Fermi level. The rise with temperature and the value at 77 K are by Ziman's formula, which at 77 K lay 10 to 80% above the full Boltzmann equation in our tests.", "The mean free path isn't scaled to the converged plasma energy, and its convergence with the mesh for the Fermi surface wasn't checked. With an eighth of the points on the mesh for the Fermi surface, the resistivity comes out 2% higher, and the wire's differs by 2%. The full mesh's density of states is within 3% of the converged one. The phonons' own mesh wasn't refined. The phonons were calculated directly at none of the wavevectors that would double the primitive cell, so an instability there could be missed."]}, "run_times": {"this_property": ["r²SCAN single point, 2 runs (5 atoms): 4 s (128 k-points) and 5 s (1,372 k-points) on 4 vCPUs (Intel Xeon).", "r²SCAN relaxation (5 atoms, 500 k-points, 2 steps): 6 s on 4 vCPUs (Intel Xeon).", "r²SCAN DFPT electron–phonon coupling with its ground state, Boltzmann resistivity and Eliashberg equations (5 atoms, 9×9×9 k-mesh, 3×3×3 q-mesh, 24×24×24 fine k- and q-mesh): 3.9 min on 16 vCPUs (Intel Xeon).", "Together these used 63 vCPU-minutes."]}}